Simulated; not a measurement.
{"formula": "K3Cr(CO3)(PO4)", "space_group": "P2_1/m", "property": "band gap", "method": {"name": "HSE06, without phonons or spin–orbit coupling", "program": "dft", "known_error": "In our tests on 44 magnetic insulators of 3d metals, HSE06 missed the measured gap, mostly an edge of absorption, by 0.7 eV on average, and was usually too wide."}, "notes": ["The least direct gap is taken within one spin.", "HSE06's band edges were sought on its k-mesh, at points where the ground state's bands lie at or near their edges, and where its own levels pointed to a narrower gap. So a place that symmetry doesn't fix is usually taken from those bands, and is only rough.", "Excitations within a partly filled d shell can absorb light far below this gap.", "Coordinates of k are in the reciprocal axes of the conventional cell.", "The remaining notes are on the crystal's structure and ground state.", "r²SCAN+U can choose the wrong magnetic order, or give one to a crystal that really has none."], "caution": "The crystal's structure or ground state is in some doubt; see the notes after the results.", "structure": {"cell": {"a": 5.647, "b": 6.63, "c": 9.85, "beta": 91.88}, "sites": [["K", "2e", 0.2412, 0.25, 0.0772], ["K", "4f", 0.2419, 0.5106, 0.7257], ["Cr", "2e", 0.7506, 0.25, 0.6457], ["C", "2e", 0.7283, 0.25, 0.9225], ["P", "2e", 0.2952, 0.25, 0.4213], ["O", "2e", 0.1292, 0.25, 0.5399], ["O", "2e", 0.5194, 0.25, 0.8676], ["O", "2e", 0.5601, 0.25, 0.4689], ["O", "2e", 0.7617, 0.25, 0.0518], ["O", "2e", 0.9098, 0.25, 0.8433], ["O", "4f", 0.2534, 0.0625, 0.3285]], "relaxed_in": "r²SCAN+U (U = 1 eV on Cr)", "starting_structure": "a calculated one from the Materials Project"}, "values": {"band_gap_eV": 4.01, "gap_type": "indirect", "valence_top_at": "near k = (0.5, 0.43, 0)", "conduction_bottom_at": "Γ", "least_direct_gap_eV": 4.1, "least_direct_gap_at": "zone-boundary point k = (0.5, 0, −0.5)", "sizes_of_the_largest_moments_within_atomic_spheres_μB": {"Cr": 3.13}}, "ground_state": {"method": "r²SCAN+U", "program": "dft", "energy_above_hull_meV_per_atom": 66, "band_gap_eV": 2.14, "magnetic_order": "ferromagnetic", "kind_of_order_is_decided_in_this_method": false}, "notes_on_the_results": {"notes": ["Both edges belong to the majority spin.", "The remaining notes are on the crystal's structure and ground state.", "The magnetic order is undecided, since the lowest states are too close to rank with confidence.", "The gap depends on the order: in r²SCAN+U and on the same k-points, another state, with opposed spins and no net moment, has a gap that is 0.34 eV wider."]}, "run_times": {"this_property": ["HSE06 single point with band energies (26 atoms, 24 k-points, bands at 5 k-points, spin-polarised): 1.9 min on 16 vCPUs (Intel Xeon)."]}}